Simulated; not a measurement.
{"formula": "CeB4", "space_group": "P4/mbm", "property": "relaxed structure and ground state", "method": {"name": "r²SCAN0", "program": "dft", "in_general": "The crystal is relaxed with density functional theory in a plane-wave PAW code, using r²SCAN0, a hybrid of r²SCAN with a quarter of exact exchange, with spin. DFT starts from a learned potential's guess (PET-MAD or PET-OMat) where that lies near the starting structure, and from the starting structure too where the guess goes far. A few collinear magnetic orders are tried wherever a moment survives, and the relaxation keeps the starting symmetry unless such an order lowers it. All this is at 0 K, for perfectly ordered crystals, without zero-point energy, spin–orbit coupling, a Hubbard U or long-range dispersion forces. Here r²SCAN relaxes each crystal first and searches its magnetic orders. r²SCAN0 then relaxes it again on a coarser k-mesh, and its energy is corrected to the usual mesh by the change that r²SCAN shows between the two. In HSE06, where we tested it, that leaves an error of about 2 meV per atom in an insulator, and up to 20 in a metal. Where both functionals give a crystal no moments and a gap of over 0.15 eV, and r²SCAN shows that the coarser mesh displaces its structure, that is corrected in the same way.", "caveats": ["Elemental Ce has several states of the f electrons in r²SCAN0, and we haven't checked that the lowest is found. So a formation energy is less sure than usual."]}, "notes": ["Ce's 4f electrons are in the valence. Functionals often place such levels poorly, and we haven't tested r²SCAN0 on them.", "r²SCAN0 began from r²SCAN's result, and ran on a coarser k-mesh. Its energy is corrected to the usual mesh by the change that r²SCAN shows between the two, which in a metal leaves it uncertain by 5 to 20 meV per atom.", "Elemental Ce has several states of the f electrons in r²SCAN0, and we haven't checked that the lowest is found. So a formation energy is less sure than usual."], "values": {"volume_Å3_per_atom": 10.85, "density_g_per_cm3": 5.61, "formation_energy_eV_per_atom": -0.668, "band_gap_eV": 0.0, "magnetic_order": "ferromagnetic", "net_spin_moment_μB_per_formula_unit": 0.99, "largest_atomic_spin_moment_μB": 0.94}, "structure": {"cell": {"a": 7.245, "c": 4.135}, "sites": [["Ce", "4g", 0.1827, 0.6827, 0], ["B", "4e", 0, 0, 0.2059], ["B", "4h", 0.4117, 0.9117, 0.5], ["B", "8j", 0.039, 0.1731, 0.5]], "relaxed_in": "r²SCAN0", "starting_structure": "a measured one from the Crystallography Open Database", "before_relaxation": {"space_group": "P4/mbm", "cell": {"a": 7.203, "c": 4.101}, "sites": [["Ce", "4g", 0.1855, 0.6855, 0], ["B", "4e", 0, 0, 0.202], ["B", "4h", 0.412, 0.912, 0.5], ["B", "8j", 0.0388, 0.1745, 0.5]]}}, "measured": ["Measured at an unlisted temperature: a = 7.203 Å and c = 4.101 Å (Zeitschrift für Naturforschung B 62, 896, 2007; COD 7209492). The relaxed volume is 2.0% larger. In the measured cell, the relaxed fractional coordinates put every atom within 0.03 Å of its measured place."], "notes_on_the_results": {"notes": ["Relaxed CeB₄: space group P4/mbm, 20 atoms in the primitive cell, 10.85 Å³ per atom, 5.61 g/cm³", "Neighbours: Ce has 18 B at 2.79 to 3.13 Å and 5 Ce (1 at 3.74 and 4 at 3.75 Å). B1 has 5 B (1 at 1.70 and 4 at 1.77 Å) and 4 Ce at 2.79 Å. B2 has 3 B (2 at 1.77 and 1 at 1.81 Å) and 6 Ce (4 at 2.93 and 2 at 3.13 Å). B3 has 5 B (3 at 1.77 and 2 at 1.82 Å) and 4 Ce (2 at 2.82 and 2 at 2.89 Å).", "Formation energy: −0.668 eV per atom, from distorted fcc Ce (space group I4/mmm, ferromagnetic in the lowest state that our search found in r²SCAN0) and α-rhombohedral B (space group R-3m).", "Magnetism: ferromagnetic, with a net moment of 0.99 μB per formula unit (μ₀M = 0.213 T). The moments within atomic spheres, whose radii are about 0.4 of each atom's shortest bond and so grow with it, are Ce 0.94 μB. This order is the lowest that a search in r²SCAN found from 12 collinear starts.", "r²SCAN had relaxed the crystal to 10.50 Å³ per atom.", "Band gap (r²SCAN0): none, so it is a metal."]}, "run_times": {"this_calculation": ["r²SCAN single point, 6 runs (20 atoms): from 14 s (160 k-points, light settings) to 83 s (54 k-points, spin-polarised) on 4 vCPUs (AMD EPYC), summing to 5.0 min.", "r²SCAN single point, 15 runs (spin-polarised): from 20 s (20 atoms, 192 k-points, light settings) to 95 s (40 atoms, 96 k-points, light settings) on 16 vCPUs, summing to 14 min.", "r²SCAN relaxation, 2 runs (20 atoms, 180 k-points, spin-polarised, 6 steps): 75 to 91 s each on 16 vCPUs (AMD EPYC).", "r²SCAN0 relaxation (20 atoms, 54 k-points, spin-polarised, 6 steps): 21 min on 16 vCPUs (AMD EPYC).", "Together these used 10 vCPU-hours."]}}